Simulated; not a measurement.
{"formula": "RbAgHfS3", "space_group": "P2_1/m", "property": "spin–orbit splittings at the band edges", "method": {"name": "r²SCAN with spin–orbit coupling", "program": "dft", "known_error": "In our tests on 11 semiconductors with no atom heavier than tellurium, r²SCAN's split-off energies were typically 5% under the measured ones (in Carrier and Wei, arXiv:cond-mat/0403409), while its gaps are usually too narrow, and its spin splittings have had only one test against measurement (Sakano et al., arXiv:1205.3005)."}, "notes": ["The bands, and so the gap, were made self-consistent with spin–orbit coupling, with no atom moved.", "The crystal has an inversion, which with time reversal keeps every level twofold, so no band's spins are split.", "Coordinates of k are in the reciprocal axes of the conventional cell.", "The remaining notes are on the crystal's structure and ground state.", "r²SCAN puts Cu's and Ag's filled d levels too high, so such a compound's gap is typically 0.6 to 1.1 eV too narrow, and can close."], "structure": {"cell": {"a": 8.555, "b": 3.838, "c": 9.626, "beta": 110.81}, "sites": [["Rb", "2e", 0.2373, 0.25, 0.2685], ["Ag", "2e", 0.0699, 0.25, 0.6074], ["Hf", "2e", 0.682, 0.25, 0.1546], ["S", "2e", 0.1311, 0.25, 0.8794], ["S", "2e", 0.531, 0.25, 0.8657], ["S", "2e", 0.7444, 0.25, 0.4287]], "relaxed_in": "r²SCAN", "starting_structure": "a calculated one from the Open Quantum Materials Database"}, "values": {"r²SCAN_gap_without_the_coupling_eV": 1.27, "r²SCAN_gap_with_the_coupling_eV": 1.26, "valence_top_at": "Γ", "conduction_bottom_at": "zone-boundary point k = (0, 0, 0.5)", "valence_spin_splitting_meV": 0, "valence_spin_splitting_coefficient_α_eV_Å": 0, "conduction_spin_splitting_meV": 0, "conduction_spin_splitting_coefficient_α_eV_Å": 0}, "ground_state": {"method": "r²SCAN", "program": "dft", "energy_above_hull_meV_per_atom": 0, "magnetic_order": "none"}, "notes_on_the_results": {"notes": ["Without the coupling, neither edge is a threefold level that lies clear of the other bands, so no split-off energy is given."]}, "run_times": {"this_property": ["r²SCAN+SOC single point with band energies (12 atoms, 36 k-points, with a search for the band edges over many further k-points): 19 s on 16 vCPUs (Intel Xeon)."]}}